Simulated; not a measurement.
{"formula": "Ba2Ca2BiSbO", "space_group": "I4mm", "property": "infrared spectrum", "method": {"name": "r²SCAN+rVV10, from the harmonic vibrations at Γ and the Born charges, with the response to a field in r²SCAN", "program": "dft", "known_error": "In our tests of r²SCAN on 200 measured infrared and Raman lines of 41 crystals, half of the frequencies were within 1.6% and nine in ten within 7%, soft ones worst, but no intensity was compared with a measurement."}, "notes": ["By symmetry, the optical modes are B1, seen in Raman spectra alone; and 5A1 + 6E, seen in both Raman and infrared spectra.", "Only a few kinds of bond are examined in naming a mode's motion, so it may also stretch others.", "The lines are at their harmonic, transverse frequencies. Stability away from Γ wasn't calculated. Intensities are areas, averaged over directions and for a mole of the formula as it's written. A relative one has the largest as 100, and is null where symmetry forbids the line. Brackets give the direction of the field that is absorbed. Only the main shares of the kinetic energy are given.", "The remaining notes are on the crystal's structure and ground state.", "The ground state's two gaps alone don't show whether spin–orbit coupling has inverted the bands.", "Without spin–orbit coupling, the gap in r²SCAN+rVV10 of a compound of Pb, Bi or Po can be far wider than the real one, as it is in PbTe and Bi₂Te₃.", "With spin–orbit coupling a gap in r²SCAN+rVV10 is usually too narrow, unless the bands are inverted, so it needn't be nearer the real one than the gap without."], "caution": "Some of these results are doubtful; see the notes after them.", "structure": {"cell": {"a": 4.908, "c": 17.73}, "sites": [["Ba", "2a", 0, 0, 0], ["Ba", "2a", 0, 0, 0.3293], ["Ca", "4b", 0, 0.5, 0.1623], ["Bi", "2a", 0, 0, 0.7914], ["Sb", "2a", 0, 0, 0.5368], ["O", "2a", 0, 0, 0.1616]], "relaxed_in": "r²SCAN+rVV10", "starting_structure": "a calculated one from the Open Quantum Materials Database"}, "values": {"infrared_active_lines": 11, "strongest_line_cm-1": 254, "its_intensity_km_per_mol": 1311, "total_intensity_km_per_mol": 3289, "highest_polar_longitudinal_frequency_cm-1": 330, "lines": [{"frequency_cm-1": 57, "symmetry": "E (⊥ c)", "relative_intensity": 0, "raman_active": true, "kinetic_energy": "Ba 45%, Bi 32%, Sb 22%"}, {"frequency_cm-1": 72, "symmetry": "A1 (∥ c)", "relative_intensity": 17, "raman_active": true, "kinetic_energy": "Ba 58%, Bi 34%"}, {"frequency_cm-1": 88, "symmetry": "A1 (∥ c)", "relative_intensity": 0, "raman_active": true, "kinetic_energy": "Ba 76%"}, {"frequency_cm-1": 96, "symmetry": "E (⊥ c)", "relative_intensity": 23, "raman_active": true, "kinetic_energy": "Ba 63%, Bi 24%"}, {"frequency_cm-1": 101, "symmetry": "A1 (∥ c)", "relative_intensity": 4, "raman_active": true, "kinetic_energy": "Sb 55%, Ba 24%, Bi 18%"}, {"frequency_cm-1": 107, "symmetry": "E (⊥ c)", "relative_intensity": 0, "raman_active": true, "kinetic_energy": "Ba 50%, Sb 29%"}, {"frequency_cm-1": 123, "symmetry": "E (⊥ c)", "relative_intensity": 42, "raman_active": true, "kinetic_energy": "Ca 75%, Sb 21%"}, {"frequency_cm-1": 149, "symmetry": "A1 (∥ c)", "relative_intensity": 0, "raman_active": true, "kinetic_energy": "Ca 46%, O 34%"}, {"frequency_cm-1": 159, "symmetry": "B1", "relative_intensity": null, "raman_active": true, "kinetic_energy": "Ca 100%"}, {"frequency_cm-1": 192, "symmetry": "E (⊥ c)", "relative_intensity": 15, "raman_active": true, "kinetic_energy": "Ca 70%, O 28%", "motion": "stretches Ca–O"}, {"frequency_cm-1": 254, "symmetry": "E (⊥ c)", "relative_intensity": 100, "raman_active": true, "kinetic_energy": "O 68%, Ca 31%", "motion": "stretches Ca–O"}, {"frequency_cm-1": 294, "symmetry": "A1 (∥ c)", "relative_intensity": 48, "raman_active": true, "kinetic_energy": "O 58%, Ca 40%"}]}, "ground_state": {"method": "r²SCAN+rVV10", "program": "dft", "energy_above_hull_meV_per_atom": 1, "magnetic_order": "none"}, "notes_on_the_results": {"notes": ["The Born charges, as means over directions and each element's atoms, are 2.59 for Ba, 2.23 for Ca, −3.13 for Bi, −3.32 for Sb and −3.18 for O. A line's dipole needn't follow from the mean Born charges, since their principal values run from 1.91 to 2.74 for Ca.", "Spin–orbit coupling more than halves the gap in r²SCAN+rVV10, so these values, which leave it out, may be far off."]}, "run_times": {"this_property": ["r²SCAN+rVV10 finite-difference Γ-point phonons with their ground state (7 atoms, 243 k-points): 75 s on 16 vCPUs (AMD EPYC).", "r²SCAN DFPT permittivity and Born charges with their ground state (7 atoms, 243 k-points, further k-points of its own for the field's response): 44 s on 16 vCPUs (AMD EPYC).", "Together these used 32 vCPU-minutes."]}}